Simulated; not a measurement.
{"formula": "In2Te5", "space_group": "I4/m", "property": "dielectric response", "method": {"name": "r²SCAN perturbation theory for the field, and r²SCAN+rVV10 finite displacements for the vibrations, at 0 K", "program": "dft", "known_error": "In our tests against measurements, in r²SCAN, electronic permittivities of main-group and closed-shell compounds were typically 4% too high (65 crystals), and static ones from 20 to 40 were 16% off (20, mostly measured at room temperature)."}, "notes": ["In our tests on crystals that have gaps under 1.5 eV and no Pb or Bi, the electronic permittivity was up to 40% off.", "The indices and the reflectance, at normal incidence, hold well below the gap and above the vibrations, and the polarisability is by Clausius and Mossotti's relation. A single permittivity is a mean over directions, and the single index and the reflectance follow from the mean electronic permittivity. The principal indices are listed lowest first, and the birefringence is their spread.", "Tensors have x along a and y in the plane of a and b, and a Born tensor is that of the atom at its site's listed position, with a row for each direction of the field. An element's sites are numbered in the structure's order.", "The listed frequencies are harmonic, at Γ and transverse, with each degenerate set given once. Stability away from Γ wasn't calculated.", "The values leave out spin–orbit coupling.", "The remaining notes are on the crystal's structure and ground state.", "The gap in r²SCAN+rVV10 is typically 20 to 30% too narrow, by our tests."], "caution": "Some of these results are doubtful; see the notes after them.", "structure": {"cell": {"a": 8.105, "c": 7.352}, "sites": [["In", "4d", 0, 0.5, 0.25], ["Te", "2a", 0, 0, 0], ["Te", "8h", 0.1947, 0.3201, 0]], "relaxed_in": "r²SCAN+rVV10", "starting_structure": "a calculated one from the Alexandria database"}, "values": {"static_permittivity": 21.4, "electronic_permittivity": 12.4, "ionic_permittivity": 9.0, "refractive_index": 3.52, "principal_refractive_indices": [3.115, 3.708, 3.708], "birefringence": 0.593, "reflectance_below_the_gap": 0.311, "electronic_polarisability_Å3_per_formula_unit": 45.6, "static_permittivity_tensor": [[25.6, 0, 0], [0, 25.6, 0], [0, 0, 13.0]], "electronic_permittivity_tensor": [[13.8, 0, 0], [0, 13.8, 0], [0, 0, 9.7]], "born_charges_e": [{"site": "In", "mean": 3.1, "tensor": [[2.81, 1.11, 0], [-1.11, 2.81, 0], [0, 0, 3.66]]}, {"site": "Te1", "mean": 3.24, "tensor": [[5.3, -1.28, 0], [1.28, 5.3, 0], [0, 0, -0.89]]}, {"site": "Te2", "mean": -2.36, "tensor": [[-1.61, -0.17, 0], [0.31, -3.86, 0], [0, 0, -1.61]]}], "infrared_active_frequencies_cm-1": [62, 83, 98, 156, 161], "permittivity_that_each_adds": [0.11, 0.27, 6.89, 0.82, 0.91], "other_optical_frequencies_cm-1": [45, 84, 97, 103, 109, 130, 143, 194], "highest_polar_longitudinal_frequency_cm-1": 175}, "ground_state": {"method": "r²SCAN+rVV10", "program": "dft", "energy_above_hull_meV_per_atom": 0, "magnetic_order": "none"}, "notes_on_the_results": {"notes": ["The least direct gap is only 1.26 eV in r²SCAN+rVV10, whose gaps are usually too narrow, so the electronic permittivity and the figures that grow with it may be too large. In our tests r²SCAN's ε∞ was 7% above measurement in GaAs, but 29% in Cu₂O, whose band edge has d states.", "Of the 9.00 that the ions add to the mean permittivity, 6.89 comes from the vibration at 98 cm⁻¹ (kinetic energy 98% Te), 0.91 from that at 161 cm⁻¹ (53% Te and 47% In) and 0.82 from that at 156 cm⁻¹ (63% In and 37% Te). The lowest vibration that adds 0.1 or more is at 62 cm⁻¹ (76% Te and 24% In), and adds 0.11. The polar vibrations' mean frequency, weighted by what each adds and taken over inverse squares, is 103 cm⁻¹.", "The lowest optical vibration's kinetic energy is 54% In and 46% Te, and the highest one's 57% In and 43% Te.", "The structure's symmetry forbids piezoelectricity."]}, "run_times": {"this_property": ["r²SCAN+rVV10 finite-difference Γ-point phonons with their ground state (7 atoms, 96 k-points): 31 s on 16 vCPUs (AMD EPYC).", "r²SCAN DFPT permittivity and Born charges with their ground state (7 atoms, 96 k-points, 7×7×7 k-mesh for the density and further k-points of its own for the field's response): 46 s on 16 vCPUs (AMD EPYC).", "Together these used 21 vCPU-minutes."]}}